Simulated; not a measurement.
{"formula": "CuHg2BS4", "space_group": "I-4", "property": "point defect", "of": {"defect": "Hg vacancy", "site": ["Hg", "2c", 0, 0.5, 0.25]}, "method": {"name": "HSE06 supercell at one k-point, with the atoms held where r²SCAN left them after a search in PBEsol, and corrected for its size", "program": "VASP 6.6.1, with our DFT code for the band gap and the permittivities, and pydefect 0.10.1 for the correction"}, "notes": ["Only the nearest neighbours are listed, so longer bonds may be left out.", "The remaining notes are on the crystal's structure and ground state.", "r²SCAN puts Cu's and Ag's filled d levels too high, so such a compound's gap is typically 0.6 to 1.1 eV too narrow, and can close."], "caution": "Some of these results are doubtful; see the notes after them.", "structure": {"cell": {"a": 5.493, "c": 10.195}, "sites": [["Cu", "2a", 0, 0, 0], ["Hg", "2b", 0, 0, 0.5], ["Hg", "2c", 0, 0.5, 0.25], ["B", "2d", 0, 0.5, 0.75], ["S", "8g", 0.1786, 0.2794, 0.8638]], "relaxed_in": "r²SCAN", "starting_structure": "a calculated one from the Alexandria database"}, "values": {"host_band_gap_eV": 1.25}, "ground_state": {"method": "r²SCAN", "program": "our DFT code", "energy_above_hull_meV_per_atom": 34, "magnetic_order": "none"}, "notes_on_the_results": {"notes": ["Charges from +2 to −2 were calculated, in a supercell of 48 atoms whose images lie 10.1 Å apart. There, at one mean-value k-point, away from Γ, VASP relaxed 19 defect structures with PBEsol, and then, with r²SCAN, the best at each charge that the defect held. A relaxation stops, often at its first step in the second functional, once it is predicted to gain under 4 meV more in the first or 8 meV in the second, and that gain is counted. One that runs out of steps may have up to 50 meV left. The size correction (after Kumagai and Oba) uses a static permittivity of 17.2 to 19.8 by axis, from our DFT code's perturbation theory with r²SCAN. That functional gives this crystal a direct gap of only 0.44 eV, so the permittivity is a rough one, from a coarse k-mesh that avoids the points of high symmetry. Of two sites it is on the one that is lowest at a charge of −2, by 0.30 eV in PBEsol. Its other charges were started only there, and on another site its levels may differ.", "VASP then ran HSE06 on five of the defect's structures and on the perfect cell, with the atoms held. Those are the states that were stable in r²SCAN or might become so, and the hybrid hasn't tested any other charge. The valence-band top is the perfect cell's highest level, moved by r²SCAN's step from its k-point to the true top, and the gap of 1.3 eV is HSE06's by our DFT code. These values leave out spin–orbit coupling, which hardly changes the ground state's gap.", "A carrier is widely spread in the hybrid. In so small a cell its exchange with itself and the size correction then make its level too deep, so that isn't settled. In our tests such acceptors came out 0.15 to 0.35 eV deeper than measured.", "As the Fermi level rises through the gap, the defect's charge seems to go from +2 to −1, then −2. (+2/−1) isn't settled: at a charge of 0, a further hole may well be held like the one before it, but this method can't show by how much. The charge of +2 may not be stable at all, since the state at a charge of 0 may lie lower. (−1/−2) isn't settled, and came out 0.36 eV above the valence-band top and 0.90 eV below the conduction-band bottom.", "Counting from the valence-band top, the study from r²SCAN's energies, in the same gap, has (+2/−2) at 0.23 eV.", "At a charge of −2, its 4 nearest S (at first 2.61 Å away) move about 0.1 Å inwards. At a charge of −1, with one unpaired electron and 53% of the atoms' spin on three Cu and four S, its 4 nearest S (at first 2.61 Å away) move about 0.1 Å inwards. At a charge of +2, one S atom nearby moves 3.1 Å, into the empty site, and then has 2 S at 2.10 to 2.16 Å.", "At a charge of −1 a carrier has a wide orbital, which in so small a cell gains up to 0.14 eV too much by exchange with itself, so it may be bound that much less.", "At a charge of 0 at least one starting structure didn't settle, or rearranged the whole cell, and is left out. At a charge of 0 or above, the vacancy's holes can bond the anions around it in many ways. So further starting structures brought those anions together, or moved one towards the empty site. The most promising new structures, if any, were also relaxed in r²SCAN, and count where it finds them clearly lower. A still lower one isn't ruled out.", "These further numbers aren't settled. By HSE06's own states, at +2, +1, 0, −1 and −2, (0/−1) lies 0.12 eV inside the valence band, and (+2/−1) lies 0.25 eV above the valence-band top. The energy of so spread a hole depends on the cell. At its one k-point, the perfect crystal's highest filled level lies 0.15 eV below the valence-band top, and the hole gains up to 0.14 eV by exchange with itself."], "on_the_method": {"known_error": "This sort of defect wasn't checked systematically, but donors' levels deeper than 0.1 eV were 0.3 eV from measured ones on average, and anion vacancies' 0.5 eV."}}, "run_times": {"this_property": ["Our DFT code, HSE06 single point with band energies (8 atoms, 5×5×5 k-mesh, bands at 2 k-points): 1.9 min on 16 vCPUs (Intel Xeon).", "Our DFT code, r²SCAN single point with band energies (8 atoms, 128 k-points, bands at 4 k-points): 4 s on 4 vCPUs (AMD EPYC 9R45).", "Our DFT code, r²SCAN DFPT permittivity and Born charges with their ground state (8 atoms, 4×4×4 k-mesh): 3.5 min on 4 vCPUs (AMD EPYC 9R14).", "Our DFT code, r²SCAN DFPT Γ-point phonons with their ground state (8 atoms, 4×4×4 k-mesh): 15 min on 4 vCPUs (AMD EPYC 9R45).", "pydefect, finite-size charge corrections, 21 runs: 1 to 3 s each on 4 vCPUs, summing to 42 s.", "Its runs, timed or not, include those on the perfect crystal, and the semilocal search for the defect's structures."]}}